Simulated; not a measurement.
{"formula": "Sr2LaBiO6", "space_group": "P2_1/c", "property": "band gap under pressure", "method": {"name": "r²SCAN, from cells of slightly less and more volume with the shape and atoms relaxed, at 0 K", "program": "dft", "known_error": "In our tests of r²SCAN on nine mostly stiff crystals without moments, the gap's dE/d ln V was on average 1.0 eV from the measured one and its dE/dP 7 meV per GPa, though a soft crystal's error per GPa can be many times that."}, "notes": ["The slopes leave out spin–orbit coupling, which can change them.", "The remaining notes are on the crystal's structure and ground state.", "The gap in r²SCAN is typically 20 to 30% too narrow, by our tests."], "caution": "The crystal's structure or ground state is in some doubt; see the notes after the results.", "structure": {"cell": {"a": 5.986, "b": 6.184, "c": 10.441, "beta": 124.68}, "sites": [["Sr", "4e", 0.2628, 0.0493, 0.7484], ["La", "2a", 0, 0, 0], ["Bi", "2d", 0.5, 0, 0.5], ["O", "4e", 0.1603, 0.0468, 0.2675], ["O", "4e", 0.2681, 0.6883, 0.0521], ["O", "4e", 0.3797, 0.2186, 0.0624]], "relaxed_in": "r²SCAN", "starting_structure": "a calculated one from the Materials Project"}, "values": {"gap_slope_with_pressure_meV_per_GPa": 36.3, "gap_slope_with_log_volume_eV": -4.26, "least_direct_gap_slope_with_log_volume_eV": -5.67, "hydrostatic_bulk_modulus_GPa": 117}, "ground_state": {"method": "r²SCAN", "program": "dft", "energy_above_hull_meV_per_atom": 0, "band_gap_eV": 2.5, "band_gap_with_spin_orbit_eV": 2.52, "magnetic_order": "none"}, "notes_on_the_results": {"notes": ["With 2% less and more volume (steps of 0.02 in ln V), and the shape and atoms relaxed, the pressure changes by +2.45 and −2.24 GPa, which is a bulk modulus of 117 GPa. Each 1% of volume changes a by 0.34%, b by 0.28% and c by 0.35%, and the angles too.", "The r²SCAN gap changes by +84 meV when squeezed and by −86 meV when stretched, so dE/d ln V is −4.26 eV and dE/dP is 36.3 meV per GPa.", "The least direct gap changes by +113 meV when squeezed and by −114 meV when stretched, so its dE/d ln V is −5.67 eV and its dE/dP is 48.4 meV per GPa.", "The remaining notes are on the crystal's structure and ground state.", "Learned potentials relaxed some other structures of this formula and put them higher, and DFT didn't calculate them, so one may still be lower."]}, "run_times": {"this_property": ["r²SCAN relaxation in a fixed cell, 7 runs (20 atoms, 120 k-points): from 13 s (1 step) to 51 s (4 steps) on 16 vCPUs (AMD EPYC), summing to 3.0 min.", "r²SCAN single point with band energies, 3 runs (20 atoms, 36 k-points): from 10 s to 12 s (both of those: bands at 49 k-points) on 16 vCPUs (AMD EPYC), summing to 34 s.", "Together these used 58 vCPU-minutes."]}}